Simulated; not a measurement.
{"formula": "Pb2O(SO4)", "space_group": "C2/m", "property": "shifts of the vibrations at Γ with pressure", "method": {"name": "harmonic modes at Γ, from force constants by perturbation theory in r²SCAN, in cells with 2% less and more volume, with the shape and atoms relaxed", "program": "The DFT code, with our own scripts for the modes and their slopes", "known_error": "In our tests on 14 insulators without moments, half of 62 measured slopes, all under 10 cm⁻¹ per GPa, were met within 0.4, and nine in ten within 1.1."}, "notes": ["A Grüneisen parameter is −d ln ν/d ln V, and a slope is that times the frequency over the bulk modulus, both at zero pressure and 0 K.", "Under 50 cm⁻¹ neither a Grüneisen parameter nor a slope counts as a value, since a small error in the forces can change them much.", "In our tests, two codes' Grüneisen parameters differed by up to 0.15 for lines above 170 cm⁻¹, and mostly by up to 0.4 for those from 90 to 150, and none under 90 was compared. For a line near 90 cm⁻¹ that pressure softens fast, they were −5.9 and −4.4.", "Polar modes are taken at their transverse frequencies.", "The cell's angles change too, so the axes' changes needn't add up to the volume's.", "The vibrations are calculated without spin–orbit coupling, which can shift them with such heavy atoms.", "The remaining notes are on the crystal's structure and ground state.", "The gap in r²SCAN is typically 20 to 30% too narrow, by our tests.", "With spin–orbit coupling a gap in r²SCAN is usually too narrow, so it needn't be nearer the real one than the gap without."], "caution": "Some of these results are doubtful; see the notes after them.", "structure": {"cell": {"a": 13.809, "b": 5.704, "c": 7.077, "beta": 115.48}, "sites": [["Pb", "4i", 0.0265, 0, 0.2723], ["Pb", "4i", 0.3538, 0, 0.8957], ["S", "4i", 0.3315, 0, 0.3418], ["O", "4g", 0, 0.2471, 0], ["O", "4i", 0.2146, 0, 0.2871], ["O", "4i", 0.3946, 0, 0.5722], ["O", "8j", 0.1429, 0.2882, 0.7504]], "relaxed_in": "r²SCAN", "starting_structure": "a measured one from the Crystallography Open Database"}, "values": {"highest_mode_slope_cm-1_per_GPa": 3.6, "highest_mode_gruneisen_parameter": 0.14, "least_gruneisen_parameter_of_modes_from_50_cm-1": null, "modes": [{"frequency_cm-1": 36, "symmetry": "Ag", "allowed_in": "Raman", "gruneisen_parameter": null, "slope_cm-1_per_GPa": null, "kinetic_energy_and_motion": "Pb 88%"}, {"frequency_cm-1": 49, "symmetry": "Au", "allowed_in": "infrared", "gruneisen_parameter": null, "slope_cm-1_per_GPa": null, "kinetic_energy_and_motion": "O 60%, S 22%, Pb 17%; shifts SO₄ groups"}, {"frequency_cm-1": 56, "symmetry": "Bg", "allowed_in": "Raman", "gruneisen_parameter": 3.2, "slope_cm-1_per_GPa": 4.1, "kinetic_energy_and_motion": "Pb 84%, O 15%"}, {"frequency_cm-1": 59, "symmetry": "Bg", "allowed_in": "Raman", "gruneisen_parameter": 4.1, "slope_cm-1_per_GPa": 5.5, "kinetic_energy_and_motion": "Pb 76%, O 18%"}, {"frequency_cm-1": 68, "symmetry": "Ag", "allowed_in": "Raman", "gruneisen_parameter": 0.7, "slope_cm-1_per_GPa": 1.0, "kinetic_energy_and_motion": "Pb 71%, O 20%"}, {"frequency_cm-1": 68, "symmetry": "Bu", "allowed_in": "infrared", "gruneisen_parameter": 0.7, "slope_cm-1_per_GPa": 1.0, "kinetic_energy_and_motion": "Pb 92%"}, {"frequency_cm-1": 73, "symmetry": "Bu", "allowed_in": "infrared", "gruneisen_parameter": 1.4, "slope_cm-1_per_GPa": 2.4, "kinetic_energy_and_motion": "Pb 85%"}, {"frequency_cm-1": 83, "symmetry": "Ag", "allowed_in": "Raman", "gruneisen_parameter": 2.4, "slope_cm-1_per_GPa": 4.5, "kinetic_energy_and_motion": "O 49%, Pb 42%"}, {"frequency_cm-1": 90, "symmetry": "Bg", "allowed_in": "Raman", "gruneisen_parameter": 1.6, "slope_cm-1_per_GPa": 3.3, "kinetic_energy_and_motion": "O 63%, Pb 28%"}, {"frequency_cm-1": 91, "symmetry": "Au", "allowed_in": "infrared", "gruneisen_parameter": 3.9, "slope_cm-1_per_GPa": 8.1, "kinetic_energy_and_motion": "O 86%; turns SO₄ groups"}, {"frequency_cm-1": 93, "symmetry": "Bu", "allowed_in": "infrared", "gruneisen_parameter": 1.2, "slope_cm-1_per_GPa": 2.5, "kinetic_energy_and_motion": "O 60%, Pb 22%, S 17%; shifts SO₄ groups"}, {"frequency_cm-1": 95, "symmetry": "Bg", "allowed_in": "Raman", "gruneisen_parameter": 3.8, "slope_cm-1_per_GPa": 8.2, "kinetic_energy_and_motion": "O 79%, S 18%"}, {"frequency_cm-1": 104, "symmetry": "Au", "allowed_in": "infrared", "gruneisen_parameter": 3.6, "slope_cm-1_per_GPa": 8.5, "kinetic_energy_and_motion": "O 80%, Pb 19%; turns SO₄ groups"}, {"frequency_cm-1": 105, "symmetry": "Ag", "allowed_in": "Raman", "gruneisen_parameter": 1.0, "slope_cm-1_per_GPa": 2.3, "kinetic_energy_and_motion": "Pb 65%, O 28%"}, {"frequency_cm-1": 106, "symmetry": "Bu", "allowed_in": "infrared", "gruneisen_parameter": 2.3, "slope_cm-1_per_GPa": 5.6, "kinetic_energy_and_motion": "O 52%, Pb 28%, S 21%; shifts SO₄ groups"}, {"frequency_cm-1": 110, "symmetry": "Ag", "allowed_in": "Raman", "gruneisen_parameter": null, "slope_cm-1_per_GPa": null, "kinetic_energy_and_motion": "O 74%, Pb 18%"}, {"frequency_cm-1": 112, "symmetry": "Bg", "allowed_in": "Raman", "gruneisen_parameter": 4.8, "slope_cm-1_per_GPa": 12.1, "kinetic_energy_and_motion": "O 93%; turns SO₄ groups"}, {"frequency_cm-1": 124, "symmetry": "Au", "allowed_in": "infrared", "gruneisen_parameter": 0.9, "slope_cm-1_per_GPa": 2.5, "kinetic_energy_and_motion": "Pb 70%, O 30%"}, {"frequency_cm-1": 129, "symmetry": "Bu", "allowed_in": "infrared", "gruneisen_parameter": null, "slope_cm-1_per_GPa": null, "kinetic_energy_and_motion": "O 87%; turns SO₄ groups"}, {"frequency_cm-1": 129, "symmetry": "Ag", "allowed_in": "Raman", "gruneisen_parameter": 2.4, "slope_cm-1_per_GPa": 7.1, "kinetic_energy_and_motion": "O 56%, S 27%, Pb 17%; shifts SO₄ groups"}, {"frequency_cm-1": 151, "symmetry": "Ag", "allowed_in": "Raman", "gruneisen_parameter": 0.8, "slope_cm-1_per_GPa": 2.7, "kinetic_energy_and_motion": "Pb 98%"}, {"frequency_cm-1": 296, "symmetry": "Bg", "allowed_in": "Raman", "gruneisen_parameter": 0.41, "slope_cm-1_per_GPa": 2.7, "kinetic_energy_and_motion": "O 99%; stretches Pb–O"}, {"frequency_cm-1": 316, "symmetry": "Au", "allowed_in": "infrared", "gruneisen_parameter": 0.87, "slope_cm-1_per_GPa": 6.2, "kinetic_energy_and_motion": "O 97%; stretches Pb–O"}, {"frequency_cm-1": 347, "symmetry": "Bg", "allowed_in": "Raman", "gruneisen_parameter": 1.12, "slope_cm-1_per_GPa": 8.8, "kinetic_energy_and_motion": "O 99%; stretches Pb–O"}, {"frequency_cm-1": 357, "symmetry": "Bu", "allowed_in": "infrared", "gruneisen_parameter": 0.32, "slope_cm-1_per_GPa": 2.6, "kinetic_energy_and_motion": "O 97%; stretches Pb–O"}, {"frequency_cm-1": 407, "symmetry": "Bu", "allowed_in": "infrared", "gruneisen_parameter": 0.6, "slope_cm-1_per_GPa": 5.6, "kinetic_energy_and_motion": "O 96%; stretches Pb–O"}, {"frequency_cm-1": 420, "symmetry": "Bg", "allowed_in": "Raman", "gruneisen_parameter": 0.28, "slope_cm-1_per_GPa": 2.7, "kinetic_energy_and_motion": "O 100%; bends SO₄ groups"}, {"frequency_cm-1": 422, "symmetry": "Au", "allowed_in": "infrared", "gruneisen_parameter": 0.18, "slope_cm-1_per_GPa": 1.7, "kinetic_energy_and_motion": "O 100%; bends SO₄ groups"}, {"frequency_cm-1": 436, "symmetry": "Ag", "allowed_in": "Raman", "gruneisen_parameter": 0.35, "slope_cm-1_per_GPa": 3.5, "kinetic_energy_and_motion": "O 100%; bends SO₄ groups"}, {"frequency_cm-1": 455, "symmetry": "Bu", "allowed_in": "infrared", "gruneisen_parameter": 0.45, "slope_cm-1_per_GPa": 4.7, "kinetic_energy_and_motion": "O 99%; bends SO₄ groups"}, {"frequency_cm-1": 488, "symmetry": "Ag", "allowed_in": "Raman", "gruneisen_parameter": 0.81, "slope_cm-1_per_GPa": 9.0, "kinetic_energy_and_motion": "O 99%; stretches Pb–O"}, {"frequency_cm-1": 584, "symmetry": "Au", "allowed_in": "infrared", "gruneisen_parameter": 0.14, "slope_cm-1_per_GPa": 1.8, "kinetic_energy_and_motion": "O 76%, S 23%; bends SO₄ groups"}, {"frequency_cm-1": 586, "symmetry": "Bg", "allowed_in": "Raman", "gruneisen_parameter": 0.12, "slope_cm-1_per_GPa": 1.6, "kinetic_energy_and_motion": "O 77%, S 23%; bends SO₄ groups"}, {"frequency_cm-1": 588, "symmetry": "Bu", "allowed_in": "infrared", "gruneisen_parameter": 0.1, "slope_cm-1_per_GPa": 1.4, "kinetic_energy_and_motion": "O 75%, S 25%; bends SO₄ groups"}, {"frequency_cm-1": 592, "symmetry": "Ag", "allowed_in": "Raman", "gruneisen_parameter": 0.06, "slope_cm-1_per_GPa": 0.9, "kinetic_energy_and_motion": "O 75%, S 24%; bends SO₄ groups"}, {"frequency_cm-1": 598, "symmetry": "Bu", "allowed_in": "infrared", "gruneisen_parameter": 0.01, "slope_cm-1_per_GPa": 0.1, "kinetic_energy_and_motion": "O 75%, S 24%; bends SO₄ groups"}, {"frequency_cm-1": 610, "symmetry": "Ag", "allowed_in": "Raman", "gruneisen_parameter": 0.1, "slope_cm-1_per_GPa": 1.4, "kinetic_energy_and_motion": "O 78%, S 22%; bends SO₄ groups"}, {"frequency_cm-1": 974, "symmetry": "Bu", "allowed_in": "infrared", "gruneisen_parameter": 0.14, "slope_cm-1_per_GPa": 3.1, "kinetic_energy_and_motion": "O 100%; stretches S–O symmetrically"}, {"frequency_cm-1": 975, "symmetry": "Ag", "allowed_in": "Raman", "gruneisen_parameter": 0.14, "slope_cm-1_per_GPa": 3.1, "kinetic_energy_and_motion": "O 100%; stretches S–O symmetrically"}, {"frequency_cm-1": 1057, "symmetry": "Bu", "allowed_in": "infrared", "gruneisen_parameter": 0.25, "slope_cm-1_per_GPa": 5.9, "kinetic_energy_and_motion": "O 55%, S 45%; stretches S–O antisymmetrically"}, {"frequency_cm-1": 1058, "symmetry": "Ag", "allowed_in": "Raman", "gruneisen_parameter": 0.33, "slope_cm-1_per_GPa": 8.1, "kinetic_energy_and_motion": "O 54%, S 46%; stretches S–O antisymmetrically"}, {"frequency_cm-1": 1063, "symmetry": "Au", "allowed_in": "infrared", "gruneisen_parameter": 0.05, "slope_cm-1_per_GPa": 1.1, "kinetic_energy_and_motion": "O 55%, S 45%; stretches S–O antisymmetrically"}, {"frequency_cm-1": 1068, "symmetry": "Bg", "allowed_in": "Raman", "gruneisen_parameter": 0.1, "slope_cm-1_per_GPa": 2.4, "kinetic_energy_and_motion": "O 55%, S 45%; stretches S–O antisymmetrically"}, {"frequency_cm-1": 1075, "symmetry": "Ag", "allowed_in": "Raman", "gruneisen_parameter": 0.15, "slope_cm-1_per_GPa": 3.6, "kinetic_energy_and_motion": "O 54%, S 45%; stretches S–O antisymmetrically"}, {"frequency_cm-1": 1091, "symmetry": "Bu", "allowed_in": "infrared", "gruneisen_parameter": 0.14, "slope_cm-1_per_GPa": 3.6, "kinetic_energy_and_motion": "O 55%, S 45%; stretches S–O antisymmetrically"}], "bulk_modulus_GPa": 44, "percent_change_of_axes_for_1_percent_of_volume": {"a": 0.2, "b": 0.33, "c": 0.35}}, "ground_state": {"method": "r²SCAN", "program": "dft", "energy_above_hull_meV_per_atom": 0, "magnetic_order": "none"}, "notes_on_the_results": {"notes": ["The lines at 110 and 129 cm⁻¹ move too unevenly on the two sides to have a single slope. Squeezing and stretching give Grüneisen parameters of 5.74 and 3.42 at 110 cm⁻¹; 2.56 and 0.99 at 129 cm⁻¹. Any other figure for such a line is the mean of the two sides', and counts as no value.", "A separate calculation of its harmonic spectrum, by frozen waves, found no imaginary mode at its own wavevectors."]}, "run_times": {"this_property": ["r²SCAN relaxation in a fixed cell, 9 runs (16 atoms, 160 k-points): from 11 s (1 step) to 37 s (6 steps) on 16 vCPUs, summing to 3.6 min.", "r²SCAN DFPT Γ-point phonons with their ground state, 3 runs (16 atoms, 48 k-points): 38 to 39 s each on 16 vCPUs (Intel Xeon), summing to 1.9 min.", "Together these used 89 vCPU-minutes."]}}